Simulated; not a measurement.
{"formula": "C20H26CdN4O12S2", "space_group": "P-1", "property": "relaxed structure and formation energy", "method": {"name": "r²SCAN+rVV10", "program": "dft", "known_error": "On molecular and organic crystals with hydrogen in our tests, none with a Hubbard U, it put 14 formation energies 0.1 eV per atom below their measured enthalpies, and made volumes 5% too small, on average. Its competing phases and elements may have used one too. Put on one zero, their energies agreed within 0.13 meV per atom in nine of ten, but about one magnetic run in fifty ended in another state."}, "notes": ["The hull is built from a list of measured and predicted phases of these elements, in the same method. Most of those were relaxed by a learned potential and then loosely by DFT, which in a few left the potential's cell as it was.", "The formation energy leaves out zero-point energy, which matters with so much hydrogen, and in our tests those of compounds rich in N–H bonds lay 0.06 to 0.19 eV per atom below their measured enthalpies.", "An organic compound can lie far above the hull and still keep, since its bonds change only over high barriers.", "The groups are judged by their atoms' distances, and leave out bonds to metals.", "A label such as N1 counts that element's sites, in the structure's order.", "The formation energy is relative to N₂ molecules, H₂ molecules, hcp Cd, graphite, O₂ molecules and orthorhombic S₈.", "Our list of phases has no other structure of this formula, so none was compared.", "The gap in r²SCAN+rVV10 is typically 20 to 30% too narrow, by our tests."], "structure": {"cell": {"a": 6.811, "b": 9.374, "c": 9.927, "alpha": 74.76, "beta": 89.06, "gamma": 76.21}, "sites": [["N", "2i", 0.0307, 0.7986, 0.2014], ["N", "2i", 0.4133, 0.3735, 0.8534], ["H", "2i", 0.0194, 0.0597, 0.6662], ["H", "2i", 0.0429, 0.257, 0.4566], ["H", "2i", 0.0751, 0.4219, 0.2905], ["H", "2i", 0.0857, 0.6365, 0.09], ["H", "2i", 0.0952, 0.8332, 0.8136], ["H", "2i", 0.2362, 0.014, 0.4429], ["H", "2i", 0.3054, 0.874, 0.8314], ["H", "2i", 0.3459, 0.5974, 0.8633], ["H", "2i", 0.3672, 0.9577, 0.5841], ["H", "2i", 0.3796, 0.3392, 0.9603], ["H", "2i", 0.4007, 0.6978, 0.6129], ["H", "2i", 0.4522, 0.7697, 0.4159], ["H", "2i", 0.4797, 0.1524, 0.8352], ["Cd", "1a", 0, 0, 0], ["C", "2i", 0.0023, 0.1754, 0.6728], ["C", "2i", 0.008, 0.5618, 0.4378], ["C", "2i", 0.0153, 0.2886, 0.5538], ["C", "2i", 0.0488, 0.5346, 0.3068], ["C", "2i", 0.0571, 0.655, 0.1927], ["C", "2i", 0.391, 0.5228, 0.7957], ["C", "2i", 0.4241, 0.576, 0.6563], ["C", "2i", 0.467, 0.2705, 0.7797], ["C", "2i", 0.4817, 0.4728, 0.5751], ["C", "2i", 0.5023, 0.3173, 0.6396], ["O", "2i", 0.1353, 0.1524, 0.2739], ["O", "2i", 0.1952, 0.8351, 0.8831], ["O", "2i", 0.2628, 0.0907, 0.0595], ["O", "2i", 0.2739, 0.9309, 0.5276], ["O", "2i", 0.3111, 0.3168, 0.1141], ["O", "2i", 0.4957, 0.0658, 0.2494], ["S", "2i", 0.3008, 0.1564, 0.1746]], "relaxed_in": "r²SCAN+rVV10", "before_relaxation": {"source": "a measured one from the Crystallography Open Database", "space_group": "P-1", "cell": {"a": 7.015, "b": 9.417, "c": 10.02, "alpha": 74.69, "beta": 88.95, "gamma": 77.89}, "sites": [["N", "2i", 0.0296, 0.7978, 0.2011], ["N", "2i", 0.4126, 0.3731, 0.8509], ["H", "2i", 0.014, 0.0796, 0.6662], ["H", "2i", 0.0347, 0.2666, 0.471], ["H", "2i", 0.0672, 0.4381, 0.2975], ["H", "2i", 0.0766, 0.6356, 0.1081], ["H", "2i", 0.136, 0.833, 0.825], ["H", "2i", 0.257, 0.003, 0.462], ["H", "2i", 0.29, 0.868, 0.843], ["H", "2i", 0.3624, 0.5867, 0.8486], ["H", "2i", 0.376, 0.956, 0.572], ["H", "2i", 0.385, 0.344, 0.929], ["H", "2i", 0.4192, 0.6761, 0.6178], ["H", "2i", 0.4656, 0.7511, 0.4114], ["H", "2i", 0.4744, 0.1704, 0.8203], ["Cd", "1a", 0, 0, 0], ["C", "2i", 0.0006, 0.1776, 0.6737], ["C", "2i", 0.008, 0.5619, 0.4375], ["C", "2i", 0.0128, 0.2898, 0.5553], ["C", "2i", 0.0466, 0.5356, 0.3074], ["C", "2i", 0.0538, 0.6552, 0.1939], ["C", "2i", 0.3968, 0.5197, 0.7943], ["C", "2i", 0.4306, 0.5733, 0.6567], ["C", "2i", 0.4633, 0.2724, 0.7777], ["C", "2i", 0.4823, 0.4724, 0.5753], ["C", "2i", 0.499, 0.3192, 0.6395], ["O", "2i", 0.1344, 0.156, 0.2702], ["O", "2i", 0.1945, 0.84, 0.8855], ["O", "2i", 0.2561, 0.0858, 0.0635], ["O", "2i", 0.2828, 0.9313, 0.5331], ["O", "2i", 0.3055, 0.3147, 0.1063], ["O", "2i", 0.4799, 0.0756, 0.2442], ["S", "2i", 0.292, 0.1577, 0.1726]]}}, "values": {"formation_energy_eV_per_atom": -0.483, "energy_above_hull_meV_per_atom": 174, "cohesive_energy_eV_per_atom": 4.73, "band_gap_eV": 2.57, "gap_is_direct": false, "least_direct_gap_eV": 2.6, "density_g_per_cm3": 1.93, "volume_Å3_per_atom": 9.13, "magnetic_order": "none", "covalent_groups_of_non_metals_per_formula_unit": {"C10H8N2": 1, "C10H10N2": 1, "H2O": 4, "SO4": 2}, "dimensions_of_bonding": 1, "is_polar": false, "nearest_neighbours_Å": {"H–O": 0.97, "N–H": 1.06, "H–C": 1.08, "N–C": 1.34, "C–C": 1.38, "O–S": 1.48, "Cd–O": 2.3}, "neighbours": {"N1": "2 C at 1.34 Å (118° apart) and 1 Cd at 2.33 Å", "N2": "1 H at 1.06 Å and 2 C at 1.34 Å (C–N–C 122°)", "H1, H2, H3, H4, H8, H11, H12 and H13": "1 C at 1.08 Å", "H5, H6 and H9": "1 O at 0.97 to 0.98 Å, facing 1 O at 1.77 to 1.85 Å (O–H···O 152 to 170°)", "H7": "1 O at 0.99 Å, facing 1 O at 1.70 Å (O–H···O 177°)", "H10": "1 N at 1.06 Å, facing 1 O at 1.56 Å (N–H···O 171°)", "Cd": "4 O (2 at 2.30 and 2 at 2.33 Å) and 2 N at 2.33 Å [CdO₄N₂ octahedron, angles 84 to 96°]", "C1, C5, C6 and C8": "1 H at 1.08 Å, 1 N at 1.34 Å and 1 C at 1.38 Å (N–C–C 120 to 123°)", "C2 and C9": "3 C at 1.40 to 1.48 Å", "C3, C4, C7 and C10": "1 H at 1.08 Å and 2 C at 1.38 to 1.40 Å (C–C–C 120°)", "O1, O5 and O6": "1 S at 1.48 to 1.49 Å", "O2": "2 H at 0.98 and 0.99 Å (107° apart) and 1 Cd at 2.33 Å", "O3": "1 S at 1.49 Å and 1 Cd at 2.30 Å (S–O–Cd 134°)", "O4": "2 H at 0.97 Å (108° apart)", "S": "4 O (2 at 1.48 and 2 at 1.49 Å)"}, "lowest_mixture_of_other_formulas": [{"formula": "C", "share_of_atoms": 0.292}, {"formula": "(NH4)2CO3·H2O", "space_group": "Pnma", "share_of_atoms": 0.262, "formation_energy_eV_per_atom": -0.855, "structure_is_from": "OQMD"}, {"formula": "(NH4)2SO4", "space_group": "Pna2_1", "share_of_atoms": 0.231, "formation_energy_eV_per_atom": -0.92, "structure_is_from": "the Materials Project"}, {"formula": "H2O", "space_group": "R-3", "share_of_atoms": 0.185, "formation_energy_eV_per_atom": -1.067, "structure_is_from": "the Materials Project"}, {"formula": "CdS", "space_group": "P6_3mc", "share_of_atoms": 0.031, "formation_energy_eV_per_atom": -0.786, "structure_is_from": "the Materials Project"}], "energy_above_that_mixture_meV_per_atom": 174}, "measured": ["Measured at 295 K: a = 7.015 Å, b = 9.417 Å, c = 10.020 Å, α = 74.69°, β = 88.95° and γ = 77.89° (Xu et al., Acta Crystallographica E, 2010; COD 2224725). The relaxed volume is 4.9% smaller. In the measured cell, the relaxed fractional coordinates put every atom but H within 0.13 Å of its measured place, and every H within 0.31 Å. A measured place of H is often rough, above all where it was found with X-rays, which hardly see H and put it too near the atom that it is bonded to."], "notes_on_the_results": {"notes": ["DFT reaches this structure both by itself and after a learned potential has taken the relaxation's first steps. No distortion of lower symmetry was looked for, except any that an order of spins or orbitals brings, so the crystal may be unstable against one.", "Through its 2 N and 4 O, Cd shares corners with 2 S. Through its 4 O, S shares a corner with 1 Cd. That count leaves out C.", "The strongest bonds, judged by their lengths, form chains and separate C₁₀H₁₀N₂ and H₂O groups, and the shortest contact between those is H–O at 1.56 Å. Between atoms other than H it is N–O at 2.62 Å.", "No moments survive from a start with parallel spins.", "The band gap is indirect, from the zone-boundary point k = (0.5, 0.5, 0.5) to the zone-boundary point k = (0, 0, 0.5). The least direct gap lies at the zone-boundary point k = (0, 0.5, 0.5). Here k is in the reciprocal axes of the conventional cell."]}, "run_times": {"relaxation_and_ground_state": ["The learned potential PET-MAD, first guess at the structure, which DFT may not use (65 atoms): 59 s on 4 vCPUs (Intel Xeon).", "r²SCAN+rVV10 single point, 2 runs (65 atoms, 18 k-points, spin-polarised): 18 to 21 s each on 16 vCPUs (AMD EPYC).", "r²SCAN+rVV10 relaxation, 4 runs (65 atoms): from 17 s (12 k-points, 5 steps) to 36 s (18 k-points, 11 steps) on 16 vCPUs (AMD EPYC), summing to 1.9 min.", "r²SCAN+rVV10 single point with band energies, 2 runs (65 atoms, 24 k-points): 33 s (bands at 66 k-points) and 35 s (bands at 80 k-points) on 16 vCPUs (AMD EPYC).", "Together these used 62 vCPU-minutes."]}}